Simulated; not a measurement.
{"formula": "Ni4Zn3Ge", "space_group": "I4/mmm", "property": "relaxed structure and formation energy", "method": {"name": "r²SCAN", "program": "dft", "known_error": "On alloys and other crystals with few anions or none in our tests, it missed measured formation enthalpies by 0.05 eV per atom and volumes by 1.5% on average. Its competing phases and elements may have used any of our builds. Put on one zero, their energies agreed within 0.13 meV per atom in nine of ten, but about one magnetic run in fifty ended in another state."}, "notes": ["A learned potential took the relaxation's first steps, and DFT finished it. No distortion of lower symmetry was looked for, except any that an order of spins or orbitals brings, so the crystal may be unstable against one.", "The hull is built from a list of measured and predicted phases of these elements, in the same method. Most of those were relaxed by a learned potential and then loosely by DFT, which in a few left the potential's cell as it was.", "In our tests the cohesive energies of 22 transition metals missed by 0.4 eV per atom on average, and a compound carries its elements' errors in proportion.", "The states at the Fermi level are averaged over about 0.1 eV.", "A label such as Zn1 counts that element's sites, in the structure's order.", "The formation energy is relative to ferromagnetic fcc Ni, hcp Zn and diamond Ge.", "Our list of phases has no other structure of this formula, so none was compared."], "values": {"formation_energy_eV_per_atom": -0.24, "energy_above_hull_meV_per_atom": 17, "cohesive_energy_eV_per_atom": 3.6, "band_gap_eV": 0.0, "states_at_fermi_level_per_eV_per_atom": 0.57, "unenhanced_sommerfeld_coefficient_mJ_per_K2_per_mol_of_atoms": 1.35, "density_g_per_cm3": 8.93, "volume_Å3_per_atom": 11.71, "magnetic_order": "none", "dimensions_of_bonding": 3, "is_polar": false, "nearest_neighbours_Å": {"Ni–Ge": 2.47, "Ni–Zn": 2.47}, "neighbours": {"Ni": "6 Zn (2 at 2.47, 2 at 2.50 and 2 at 2.54 Å), 2 Ge at 2.47 Å and 4 Ni at 2.70 Å [cuboctahedron]", "Zn1": "8 Ni at 2.47 Å and 4 Ge at 2.70 Å [cuboctahedron]", "Zn2": "8 Ni (4 at 2.50 and 4 at 2.54 Å) and 4 Zn at 2.71 Å [cuboctahedron]", "Ge": "8 Ni at 2.47 Å and 4 Zn at 2.70 Å [cuboctahedron]"}, "shortest_distances_of_other_pairs_Å": {"Ge–Ge": 3.82}, "lowest_mixture_of_other_formulas": [{"formula": "Ni6Zn5Ge", "space_group": "Immm", "share_of_atoms": 0.9, "formation_energy_eV_per_atom": -0.257, "structure_is_by_analogy": true}, {"formula": "NiGe", "space_group": "Pnma", "share_of_atoms": 0.1, "formation_energy_eV_per_atom": -0.263, "structure_is_from": "the Materials Project"}], "energy_above_that_mixture_meV_per_atom": 17}, "structure": {"cell": {"a": 3.825, "c": 12.804}, "sites": [["Ni", "8g", 0, 0.5, 0.1219], ["Zn", "2a", 0, 0, 0], ["Zn", "4e", 0, 0, 0.2478], ["Ge", "2b", 0, 0, 0.5]], "relaxed_in": "r²SCAN", "before_relaxation": {"source": "a calculated one from the Alexandria database", "space_group": "I4/mmm", "cell": {"a": 3.928, "c": 12.667}, "sites": [["Ni", "8g", 0, 0.5, 0.1209], ["Zn", "2a", 0, 0, 0], ["Zn", "4e", 0, 0, 0.2477], ["Ge", "2b", 0, 0, 0.5]]}}, "notes_on_the_results": {"notes": ["The relaxed crystal is itself among the listed phases, one from Alexandria.", "No lower state came from starting with parallel or opposed spins."]}, "run_times": {"relaxation_and_ground_state": ["The learned potential PET-OMat, first guess at the structure, which DFT may not use (8 atoms): 11 s on 4 vCPUs (AMD EPYC).", "r²SCAN single point, 12 runs: from 4 s (8 atoms, 400 k-points, light settings) to 25 s (8 atoms, 400 k-points, spin-polarised, light settings) on 4 vCPUs, summing to 2.3 min.", "r²SCAN relaxation (8 atoms, 400 k-points, 6 steps): 19 s on 4 vCPUs (Intel Xeon Platinum 8488C).", "r²SCAN single point with band energies (8 atoms, 512 k-points, bands at 210 k-points): 18 s on 4 vCPUs (Intel Xeon 6975P-C).", "Together these used 13 vCPU-minutes."]}}